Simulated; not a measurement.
{"material": "amorphous Sn₄₅Zn₂₁Ga₂₀Zr₁₄ oxide", "family": "amorphous oxide semiconductors", "design": {"base": "Sn", "second": "Zr", "second_percent": 14, "third": "Ga", "third_percent": 20, "fourth": "Zn", "fourth_percent": 21}, "nominal_atomic_percent": {"Ga": 7.43, "O": 62.83, "Sn": 16.73, "Zn": 7.81, "Zr": 5.2}, "method": "One cell of this glass, which learned potentials quenched from the melt and DFT then relaxed. One cell's values scatter about the glass's. Springs kept the hot anions from pairing. So fast a quench leaves more disorder than a real glass has, and the composition may really crystallise or unmix. VASP then calculated the cells in r²SCAN+rVV10 at one k-point, without spin. A cell counts as relaxed if no force is over 0.15 eV/Å. A learned potential proposes how the ions follow a strain or a field, and directions in which it slides are pinned. That can leave one cell's modulus a fifth too high. The moduli are Voigt's averages, an upper bound. Neighbours are counted within 1.32 times the cation's usual distance to its three nearest anions, and their means are over the cations. The mean bond length averages each kind of bond's median. The formation energy is from the elements' crystals and molecules, whose runs had their own cutoff and k-meshes, with no correction. The electrons' responses are plain r²SCAN's. ε∞ is from our DFT code, by perturbation theory on a 3×3×3 mesh, with the cells as VASP had relaxed them. The ions' part of κ is VASP's, with Born charges from a finite field at one k-point. The spectrum is VASP's, of independent electrons on a 3×3×3 mesh, with the empty bands raised by HSE06's shift. Tauc's line is fitted where α is 30,000 to 200,000 per cm, and no gap is given where it ends well below the cells' lowest transitions. The index is at 633 nm, from our DFT code's ε∞, with that spectrum's dispersion.", "check_against_measurements": {"summary": "Against measurements on dense films and bulk glasses of oxides and oxynitrides, this method's mean error, and its root-mean-square error in a change, were: density 1% low and 5% (45 cases); Young's modulus 18% low and 21% (29 cases); index 1% high and 3% (34 cases); dielectric constant κ 3% low and 37% (76 cases); Tauc gap 13% low and 23% (31 cases, and 1 with no value). Over amorphous materials of all sorts, they were 1% high and 2% for 50 bond lengths, and 1% high and 13% for 53 coordination numbers. No formation energy or thermal conductivity was compared. Those cases had ε∞ from VASP's finite field at one k-point, so the index and κ with our DFT code's ε∞ haven't been compared with measurements.", "properties": {"density": {"bar": "met", "least_change_taken_as_resolved": "12%"}, "Young's modulus": {"bar": "missed, with an error in a change of 21% (23% among films), against a bar of 11% and 64% for predicting no change", "least_change_taken_as_resolved": "26%"}, "refractive index": {"bar": "missed, with an error in a change of 4.1% among films, against a bar of 3.5% and 19% for predicting no change", "least_change_taken_as_resolved": "7%"}, "dielectric constant κ": {"bar": "missed, with an error in a change of 37% (45% among films), against a bar of 15% and 90% for predicting no change", "least_change_taken_as_resolved": "57%"}, "mean bond length": {"bar": "missed, with an error in a change of 2.7% among films, against a bar of 2% and 22% for predicting no change", "least_change_taken_as_resolved": "4%"}, "mean coordination number": {"bar": "missed, with an error in a change of 13% (15% among films), against a bar of 10% and 69% for predicting no change", "least_change_taken_as_resolved": "17%"}}}, "atoms_in_the_cell": {"Ga": 8, "O": 64, "Sn": 17, "Zn": 8, "Zr": 5}, "density_g_per_cm3": 6.083, "youngs_modulus_gpa": 125.597, "mean_coordination": 5.395, "mean_bond_length_angstrom": 2.035, "formation_energy_ev_per_atom": -2.049, "static_dielectric_constant": 14.592, "refractive_index": 2.083, "bulk_modulus_gpa": 115.944, "shear_modulus_gpa": 47.594, "electronic_dielectric_constant": 4.18, "hse06_gap_between_levels_at_gamma_ev": 3.031, "failures": [], "structure_from_the_learned_potential": {"cubic_cell_side_angstrom": 10.846, "positions_angstrom": {"Ga": [[10.244, 8.341, 2.142], [5.342, 2.324, 2.912], [4.092, 1.347, 10.748], [9.342, 2.651, 7.054], [10.625, 5.292, 5.821], [2.343, 10.268, 8.438], [3.519, 2.314, 7.775], [9.747, 0.522, 1.413]], "O": [[3.575, 0.804, 8.935], [4.999, 3.34, 7.772], [0.124, 1.579, 6.977], [2.972, 2.916, 0.186], [0.932, 0.378, 9.207], [4.177, 7.943, 0.416], [4.799, 8.433, 8.57], [0.23, 4.046, 10.047], [7.468, 6.5, 10.276], [5.125, 10.773, 0.494], [1.251, 4.195, 6.115], [8.201, 0.438, 0.392], [3.002, 6.052, 7.905], [10.374, 6.352, 9.501], [7.709, 3.688, 9.616], [9.79, 4.44, 7.448], [7.418, 5.275, 5.049], [2.575, 7.507, 4.79], [4.006, 1.159, 3.287], [8.861, 3.731, 2.681], [1.733, 0.017, 4.655], [2.353, 0.561, 0.615], [6.833, 0.165, 8.691], [9.222, 1.61, 8.738], [6.386, 2.859, 4.396], [9.534, 6.61, 1.69], [1.281, 4.702, 1.743], [8.514, 9.292, 2.371], [1.003, 7.639, 1.249], [7.294, 0.218, 4.575], [9.542, 0.704, 3.261], [10.264, 5.684, 4.154], [9.65, 2.79, 5.159], [6.702, 5.933, 2.367], [0.513, 9.362, 7.093], [2.054, 3.169, 8.51], [5.736, 8.547, 2.421], [5.205, 7.107, 5.878], [9.683, 9.26, 9.173], [8.538, 7.174, 7.711], [9.021, 10.549, 6.351], [7.469, 2.351, 6.793], [1.267, 2.381, 3.431], [4.677, 3.801, 2.161], [5.075, 0.34, 6.549], [10.809, 9.903, 1.177], [2.215, 8.785, 9.577], [8.197, 7.762, 4.604], [2.902, 1.963, 6.071], [6.809, 1.414, 2.301], [0.543, 6.547, 6.934], [2.171, 5.791, 10.325], [10.653, 8.845, 4.011], [6.801, 9.071, 6.686], [4.818, 5.525, 10.563], [6.854, 8.868, 0.06], [4.538, 4.63, 5.187], [2.611, 9.513, 2.436], [5.639, 2.342, 10.391], [4.437, 9.455, 4.617], [3.802, 6.212, 2.447], [2.948, 9.688, 6.776], [10.712, 2.0, 0.929], [6.804, 5.316, 7.551]], "Sn": [[8.494, 5.711, 3.302], [8.821, 9.707, 4.382], [0.291, 5.891, 0.473], [3.579, 7.092, 9.535], [7.074, 0.296, 6.655], [1.83, 9.406, 0.604], [3.696, 0.416, 5.089], [8.206, 2.12, 3.805], [7.226, 7.01, 6.201], [0.973, 2.321, 5.358], [4.823, 8.926, 6.582], [10.185, 10.792, 8.014], [6.151, 3.92, 6.179], [6.045, 7.077, 0.816], [3.262, 4.739, 1.083], [7.487, 1.697, 9.842], [1.361, 8.972, 5.337]], "Zn": [[5.213, 5.202, 3.482], [3.452, 6.017, 5.989], [2.134, 0.846, 2.601], [8.134, 8.326, 9.596], [10.439, 7.818, 8.024], [5.571, 9.826, 9.673], [5.658, 4.104, 9.491], [10.802, 3.4, 2.442]], "Zr": [[3.84, 8.138, 3.082], [1.162, 4.99, 8.32], [6.715, 10.236, 1.689], [8.46, 5.398, 8.903], [1.17, 2.229, 10.245]]}}, "structure_relaxed_by_dft": {"cubic_cell_side_angstrom": 10.772, "positions_angstrom": {"Ga": [[10.195, 8.246, 2.1], [5.267, 2.254, 2.94], [4.007, 1.344, 10.701], [9.276, 2.743, 6.976], [10.689, 5.438, 5.705], [2.191, 10.147, 8.276], [3.553, 2.211, 7.755], [9.674, 0.435, 1.39]], "O": [[3.565, 0.668, 8.862], [4.927, 3.391, 7.728], [0.137, 1.727, 7.016], [2.91, 2.889, 0.233], [0.899, 0.456, 9.199], [3.655, 8.138, 0.518], [4.728, 8.366, 8.535], [0.097, 4.041, 9.96], [7.708, 6.469, 10.301], [5.078, 10.728, 0.505], [1.357, 4.294, 6.102], [8.112, 0.397, 0.368], [2.845, 6.105, 7.829], [10.544, 6.354, 9.317], [7.661, 3.728, 9.67], [9.847, 4.552, 7.313], [7.478, 5.185, 5.081], [2.621, 7.399, 4.676], [3.922, 1.106, 3.3], [8.738, 3.648, 2.626], [1.619, 10.715, 4.732], [2.31, 0.543, 0.608], [6.785, 0.217, 8.631], [9.133, 1.734, 8.721], [6.337, 2.805, 4.395], [9.465, 6.507, 1.665], [1.25, 4.616, 1.735], [8.438, 9.177, 2.31], [1.021, 7.521, 1.274], [7.221, 0.163, 4.536], [9.485, 0.63, 3.25], [10.312, 5.437, 3.988], [9.597, 2.741, 5.091], [6.705, 5.809, 2.38], [0.617, 9.563, 7.146], [2.088, 3.113, 8.53], [5.698, 8.367, 2.275], [5.245, 6.934, 5.935], [9.561, 9.309, 9.123], [8.556, 7.144, 7.737], [8.982, 10.523, 6.302], [7.42, 2.36, 6.761], [1.292, 2.378, 3.434], [4.692, 3.739, 2.107], [5.027, 0.313, 6.491], [10.747, 9.772, 1.09], [1.965, 8.649, 9.383], [8.181, 7.656, 4.591], [2.887, 1.901, 6.06], [6.745, 1.368, 2.282], [0.449, 7.042, 6.445], [2.242, 5.644, 10.285], [10.574, 8.732, 3.953], [6.793, 8.98, 6.713], [4.901, 5.763, 10.464], [6.683, 8.77, 10.698], [4.504, 4.557, 5.129], [2.45, 9.507, 2.525], [5.525, 2.382, 10.256], [4.511, 9.322, 4.514], [3.813, 6.143, 2.388], [2.967, 9.482, 6.667], [10.568, 1.985, 0.989], [6.87, 5.234, 7.583]], "Sn": [[8.475, 5.603, 3.295], [8.774, 9.617, 4.335], [0.304, 5.828, 0.461], [3.464, 7.129, 9.516], [7.018, 0.296, 6.603], [1.898, 9.276, 0.577], [3.594, 0.278, 5.067], [8.141, 2.06, 3.769], [7.263, 6.923, 6.227], [0.998, 2.321, 5.353], [4.826, 8.773, 6.507], [10.069, 0.075, 8.004], [6.119, 3.907, 6.153], [6.219, 6.967, 0.811], [3.21, 4.67, 1.138], [7.399, 1.742, 9.819], [1.266, 8.715, 5.388]], "Zn": [[5.188, 5.145, 3.45], [3.369, 5.922, 5.891], [2.027, 0.749, 2.632], [7.988, 8.349, 9.364], [10.511, 7.912, 8.091], [5.41, 9.879, 9.521], [5.675, 4.204, 9.402], [10.697, 3.406, 2.53]], "Zr": [[3.739, 8.093, 2.954], [1.223, 4.864, 8.274], [6.657, 10.142, 1.635], [8.574, 5.344, 8.909], [1.092, 2.186, 10.266]]}}, "run_times": ["r²SCAN response to a field in our DFT code, 4 runs (100 to 102 atoms): 28 to 36 s each on one H100."]}